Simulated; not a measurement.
{"formula": "C8H11FeO5", "space_group": "P2_1/m", "property": "one free layer's structure and bands, and the energy to peel it off the crystal", "method": {"name": "r²SCAN+rVV10, with HSE06 for the gap that is marked so", "program": "dft", "known_error": "Layers with moments or a Hubbard U are all but untested against measurement, and in our tests of r²SCAN+rVV10 on others its exfoliation energies lay within the wide scatter of measurements for three crystals and 35% under the one measurement for a fourth, the gaps of 11 monolayers were on average a fifth narrower than tunnelling spectra give on a substrate (which itself narrows them), and the ionisation energies of three dichalcogenides were within 0.15 eV of the usual values on a substrate, so that with the narrow gaps their affinities came out 0.4 to 0.6 eV too large, while wide-gap BN's ionisation energy was 1.5 eV too small. Those tests were all without HSE06."}, "notes": ["The layers touch through hydrogen atoms and may be held by hydrogen bonds, which hold none of the crystals in our tests.", "Here k is in the reciprocal vectors of the layer's cell.", "The layer's values leave out spin–orbit coupling.", "The free layer keeps the order of spins that it has within the crystal, though the crystal as a whole is antiferromagnetic, and no other was tried.", "The shortest contact between the crystal's layers is H–H.", "The layer was relaxed with about 14 Å of vacuum between its images, keeping its symmetry, and wasn't tested for distortions or unstable vibrations. Its cell is converged to about 0.3% by its stress, with any steps made between relaxations in fixed cells.", "The space group and the ground state are the bulk crystal's, as are the sizes of the errors in the later notes, though their warnings about the method hold for the layer too.", "The remaining notes are on the crystal's structure and ground state.", "Without a U, the gap in r²SCAN+rVV10 of a compound with moments on an open d shell can be several times too narrow.", "r²SCAN+rVV10 can choose the wrong magnetic order, or give one to a crystal that really has none."], "caution": "Some of these results are doubtful; see the notes after them.", "values": {"exfoliation_energy_meV_per_Å2": 17.4, "exfoliation_energy_meV_per_atom": 20, "layer_band_gap_eV": 1.68, "layer_gap_is_direct": null, "layer_least_direct_gap_within_one_spin_eV": 1.7, "layer_least_direct_gap_at": "k = (0.5, −0.5)", "layer_band_gap_hse06_eV": 3.69, "layer_ionisation_energy_eV": 5.4, "layer_electron_affinity_eV": 3.72, "layer_magnetic_order": "ferrimagnetic", "layer_net_moment_μB_per_formula_unit": 0.0, "layer_thickness_between_outermost_nuclei_Å": 8.59, "layer_strain_when_freed_percent": {"least": -0.5, "greatest": 0.5}, "layer_spacing_in_the_crystal_Å": 7.37, "shortest_contact_between_layers_Å": 2.37}, "structure": {"free_layer": {"layer_group_in_its_standard_setting": "p-1", "cell": {"a": 6.867, "b": 8.517, "gamma": 90.5}, "columns": ["element", "x", "y", "height_Å", "moment_within_its_sphere_μB"], "atoms": [["Fe", 0.0, 0.0, 0.0, 3.92], ["Fe", 0.5, 0.0, 0.0, -3.92], ["H", 0.5933, 0.5492, -4.296, 0.0], ["H", 0.7677, 0.7939, -4.056, 0.0], ["H", 0.9759, 0.5672, -4.04, 0.0], ["H", 0.4497, 0.6742, -3.305, 0.0], ["H", 0.789, 0.3338, -3.16, 0.0], ["H", 0.0713, 0.7076, -2.913, 0.0], ["H", 0.4571, 0.4002, -2.4, 0.0], ["H", 0.0783, 0.4382, -1.929, 0.0], ["H", 0.2534, 0.122, -1.483, 0.0], ["H", 0.5534, 0.537, -1.255, 0.0], ["H", 0.9273, 0.562, -1.0, 0.0], ["H", 0.0727, 0.438, 1.0, 0.0], ["H", 0.4466, 0.463, 1.255, 0.0], ["H", 0.7466, 0.878, 1.483, 0.0], ["H", 0.9217, 0.5618, 1.929, 0.0], ["H", 0.5429, 0.5998, 2.4, 0.0], ["H", 0.9287, 0.2924, 2.913, 0.0], ["H", 0.211, 0.6662, 3.16, 0.0], ["H", 0.5503, 0.3258, 3.305, 0.0], ["H", 0.0241, 0.4328, 4.04, 0.0], ["H", 0.2323, 0.2061, 4.056, 0.0], ["H", 0.4067, 0.4508, 4.296, 0.0], ["C", 0.5841, 0.6068, -3.319, 0.0], ["C", 0.7595, 0.7172, -3.176, 0.0], ["C", 0.9506, 0.6259, -3.082, 0.0], ["C", 0.5783, 0.4814, -2.228, 0.0], ["C", 0.77, 0.3914, -2.181, 0.0], ["C", 0.7404, 0.8314, -2.01, 0.0], ["C", 0.9423, 0.5033, -1.969, 0.0], ["C", 0.7649, 0.2541, -1.214, 0.0], ["C", 0.2351, 0.7459, 1.214, 0.0], ["C", 0.0577, 0.4967, 1.969, 0.0], ["C", 0.2596, 0.1686, 2.01, 0.0], ["C", 0.23, 0.6086, 2.181, 0.0], ["C", 0.4217, 0.5186, 2.228, 0.0], ["C", 0.0494, 0.3741, 3.082, 0.0], ["C", 0.2405, 0.2828, 3.176, 0.0], ["C", 0.4159, 0.3932, 3.319, 0.0], ["O", 0.8918, 0.9093, -1.71, 0.06], ["O", 0.5766, 0.8454, -1.46, -0.05], ["O", 0.6049, 0.1813, -1.091, -0.06], ["O", 0.2505, 0.0317, -0.904, 0.0], ["O", 0.9215, 0.2166, -0.639, 0.06], ["O", 0.0785, 0.7834, 0.639, 0.06], ["O", 0.7495, 0.9683, 0.904, 0.0], ["O", 0.3951, 0.8187, 1.091, -0.06], ["O", 0.4234, 0.1546, 1.46, -0.05], ["O", 0.1082, 0.0907, 1.71, 0.06]], "relaxed_in": "r²SCAN+rVV10"}, "bulk_crystal": {"cell": {"a": 7.713, "b": 6.885, "c": 8.499, "beta": 107.2}, "sites": [["Fe", "2a", 0, 0, 0], ["H", "2e", 0.1698, 0.25, 0.1923], ["H", "2e", 0.4381, 0.25, 0.0583], ["H", "2e", 0.5813, 0.25, 0.5515], ["H", "4f", 0.1499, 0.5622, 0.6033], ["H", "4f", 0.2853, 0.0625, 0.503], ["H", "4f", 0.4283, 0.0619, 0.8083], ["H", "4f", 0.4345, 0.0585, 0.2928], ["C", "2e", 0.5629, 0.25, 0.1626], ["C", "2e", 0.713, 0.25, 0.5246], ["C", "2e", 0.7165, 0.25, 0.0845], ["C", "2e", 0.8484, 0.25, 0.6953], ["C", "4f", 0.28, 0.5672, 0.5755], ["C", "4f", 0.436, 0.5665, 0.7355], ["O", "2e", 0.1169, 0.25, 0.0742], ["O", "4f", 0.1024, 0.5877, 0.2371], ["O", "4f", 0.227, 0.5873, 0.9485]], "relaxed_in": "r²SCAN+rVV10", "starting_structure": "a measured one from the Crystallography Open Database"}}, "ground_state": {"method": "r²SCAN+rVV10", "program": "dft", "energy_above_hull_meV_per_atom": 104, "magnetic_order": "antiferromagnetic"}, "notes_on_the_results": {"notes": ["The layer's gap comes out indirect, with its valence top at k = (0.5, −0.5) and its conduction bottom at k = (0.5, 0), but by under 0.1 eV, too little for the method to settle.", "In HSE06, by the DFT code, at the same positions and without spin–orbit coupling, the layer's gap is 3.69 eV. The crystal's gap in HSE06 is 3.65 eV."]}, "run_times": {"this_property": ["r²SCAN+rVV10 single point, 5 runs (50 atoms, spin-polarised): from 20 s to 27 s (both of those: 48 k-points) on 16 vCPUs (AMD EPYC), summing to 1.9 min.", "r²SCAN+rVV10 relaxation in a fixed cell, 7 runs (50 atoms, 12 k-points, spin-polarised, cell with vacuum): from 35 s (6 steps) to 79 s (15 steps) on 16 vCPUs (AMD EPYC), summing to 7.0 min.", "r²SCAN+rVV10 single point with band energies, 2 runs (50 atoms, 12 k-points, spin-polarised, cell with vacuum): 70 s (bands at 59 k-points) and 73 s (bands at 56 k-points) on 16 vCPUs (AMD EPYC).", "HSE06 single point with band energies (50 atoms, 4 k-points, bands at 2 k-points, spin-polarised, cell with vacuum): 65 s on 32 vCPUs (AMD EPYC).", "HSE06 single point with band energies (50 atoms, 3×3×3 k-mesh, bands at 3 k-points, spin-polarised): 85 s on 16 vCPUs (AMD EPYC).", "Together these used 4.0 vCPU-hours."]}}